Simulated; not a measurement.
{"formula": "In3O4F", "space_group": "Cc", "property": "effective masses", "method": {"name": "r²SCAN without spin–orbit coupling or phonons, as the bare bands' conductivity masses, averaged over each edge's carriers at 300 K", "program": "The DFT code and BoltzTraP2 26.3.1", "known_error": "We have no test on bands as narrow as its holes', whose masses depend strongly on the functional, and whose real carriers often hop as small polarons, while in our tests the electrons' masses of 12 semiconductors were 8% off HSE06's."}, "notes": ["A carrier's mass is the harmonic mean over directions.", "The distance to the next band is the least at one k-point, among the states within 0.1 eV of the edge.", "The remaining notes are on the crystal's structure and ground state.", "The gap of an oxide of Zn, Cd, In or tetravalent Sn in r²SCAN is often half the real one."], "values": {"electron_mass_mₑ": 0.24, "electron_masses_by_direction_mₑ": {"at 7° from the normal to the bc plane": 0.25, "across that direction": 0.23}, "electron_density_of_states_mass_mₑ": 0.23, "effective_density_of_conduction_states_at_300_K_per_cm3": 2.8e+18, "conduction_bottom_at": "Γ", "distance_to_the_next_conduction_band_eV": 3.57, "hole_mass_mₑ": 5.2, "hole_masses_by_direction_mₑ": {"at 4° from c": 2.9, "along b": 6.2, "at 4° from the normal to the bc plane": 15}, "hole_density_of_states_mass_mₑ": 9.2, "effective_density_of_valence_states_at_300_K_per_cm3": 7e+20, "valence_top_at": "Γ", "distance_to_the_next_valence_band_eV": 0.0}, "structure": {"cell": {"a": 11.121, "b": 5.526, "c": 7.474, "beta": 110.4}, "sites": [["In", "4a", 0, 0.004, 0], ["In", "4a", 0.1108, 0.4925, 0.2129], ["In", "4a", 0.3568, 0.0183, 0.2698], ["O", "4a", 0.0608, 0.3426, 0.4391], ["O", "4a", 0.1789, 0.1661, 0.1466], ["O", "4a", 0.4058, 0.1678, 0.5511], ["O", "4a", 0.4883, 0.3032, 0.2424], ["F", "4a", 0.298, 0.3435, 0.8416]], "relaxed_in": "r²SCAN", "starting_structure": "a calculated one from the Alexandria database"}, "ground_state": {"method": "r²SCAN", "program": "dft", "energy_above_hull_meV_per_atom": 84, "magnetic_order": "none"}, "run_times": {"this_property": ["r²SCAN single point with band energies, 5 runs (16 atoms, 48 k-points): from 11 s (bands at 72 k-points) to 32 s (bands at 320 k-points) on 16 vCPUs (AMD EPYC), summing to 1.7 min.", "BoltzTraP2, band interpolation and Boltzmann transport (16 atoms, 7 bands, 602 irreducible k-points): 7 s on 4 vCPUs (AMD EPYC).", "Together these used 28 vCPU-minutes."]}}